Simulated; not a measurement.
{"formula": "Sc2Ir3Si", "space_group": "P6_3/mmc", "property": "optical response and colour of a metal", "method": {"name": "r²SCAN", "program": "dft", "known_error": "In our tests on 21 metals, its reflectance near 633 nm missed the measured one by 4 percentage points in the median, but by 19 to 28 in copper, TiN and AuAl₂, and in an earlier test by 38 in VN."}, "notes": ["The spectrum is that of independent particles, without local fields or spin–orbit coupling. The free electrons' damping isn't calculated, but taken as 0.1 eV. The transitions between bands are smeared by 0.1 eV, and their lifetimes, which would smooth peaks and dips, are left out.", "A reflectance is a flat surface's at normal incidence, and the colour is that of its mirror reflection in daylight. They and ε are means over polarisations. The film is free-standing and has that mean ε, and the sunlight is AM1.5G. The sphere is far smaller than the wavelength, and a value for a range is a mean over photon energy. The dip is the lowest clear local minimum from 390 to 750 nm, and its place is only rough.", "The lowest plasmon is taken as the first energy at which ε₁ rises through zero with an ε₂ under 2, or under 5 if that zero is sharp. The strongest peak of energy loss can lie far higher. Over 8 eV ε₁ often grazes zero, so the plasmon can be many eV wide, and another zero could have counted. Its energy hasn't been tested against measurement."], "structure": {"cell": {"a": 5.382, "c": 7.583}, "sites": [["Sc", "4f", "1/3", "2/3", 0.0612], ["Ir", "6h", 0.8304, 0.6608, 0.25], ["Si", "2a", 0, 0, 0]], "relaxed_in": "r²SCAN", "starting_structure": "a guess, made by putting other elements into another crystal's structure, and relaxing or resizing it with learned potentials"}, "values": {"unscreened_plasma_energy_of_free_electrons_eV": 3.29, "least_unscreened_plasma_energy_over_polarisations_eV": 2.52, "polarisation_of_plasmon_and_onset": "along c", "lowest_plasmon_eV": 19.26, "interband_onset_eV": null, "reflectance_percent": {"450 nm": 55, "550 nm": 51, "633 nm": 54, "650 nm": 54}, "permittivity_at_633_nm": {"ε1": 3.4, "ε2": 23}, "dip_in_reflectance": {"wavelength_nm": 520, "reflectance_percent": 49}, "interband_ε2": {"0.5 eV": 77, "0.75 eV": 36, "1 eV": 34, "1.25 eV": 44, "1.5 eV": 25, "2 eV": 23, "3 eV": 19, "5 eV": 8.1}, "colour_CIELAB": {"L*": 77, "a*": 5, "b*": -3, "C*": 5}, "sunlight_absorbed_by_an_opaque_piece_percent": 42, "daylight_through_a_10_nm_film_percent": 22, "width_of_hyperbolic_range_eV": 0.0, "absorption_of_a_small_sphere_in_water_um2_per_um3": {"400 to 700 nm": 12, "700 to 1350 nm": 4.5}, "mean_interband_ε2_from_800_to_2500_nm": 40}, "ground_state": {"method": "r²SCAN", "program": "dft", "energy_above_hull_meV_per_atom": 17, "magnetic_order": "none"}, "notes_on_the_results": {"notes": ["The free electrons' plasma energy is 3.29 eV (2.5 across c and 4.4 along c). The plasmon is given for light polarised along c, where the crystal conducts best. That polarisation's ε₁ first rises through zero at 2.23 eV, but with an ε₂ of 15 that is too damped to count as a plasmon. The lowest zero that is sharp, or has little loss, is the plasmon at 19.26 eV.", "Up to 8 eV, the mean ε₂ of the transitions between bands has a local peak of 46 at 1.2 eV. For light polarised along c, the ε₂ of the transitions between bands is already over 1 at 0.3 eV, the lowest energy that is looked at, so no onset is given. A clear window, in which it stays under 1 just above the plasmon, is looked for only where the plasmon lies under 5 eV.", "At 633 nm, by axis, ε is 6.2 + 23i across c and −2.2 + 23i along c. Depending on the polarisation, it reflects 52% across c and 58% along c, a contrast of 6 points.", "The absorption of a small sphere of it in water has no strong, clear peak between 0.5 and 5 eV, but rises to 60 μm² per μm³ by 5 eV. The sphere's plasmon needs ε₁ near −3.5 and a small ε₂.", "From 6.57 eV to 7.86 eV, ε₁ is negative for one polarisation and positive for another, and that is the widest of several such stretches. But to count as hyperbolic it has to be larger in size than ε₂ in both, and no such range is 0.05 eV wide. Within that stretch it comes nearest at 7.16 eV, where ε is 1.6 + 5.7i across c and −3.0 + 5.4i along c."]}, "run_times": {"this_property": ["r²SCAN single point with independent-particle optics (12 atoms, 384 k-points, 188 bands, k·p interpolation between the k-points): 2.1 min on 4 vCPUs (AMD EPYC)."]}}